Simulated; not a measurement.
{"formula": "SrCu2O4", "space_group": "I4_1/a", "property": "lattice thermal conductivity", "of": {"temperature_K": 300}, "method": {"name": "the phonons' Boltzmann equation with three-phonon, four-phonon and isotope scattering, and wave-like tunnelling between branches, on forces from r²SCAN", "program": "The DFT code, phono3py 4.13 and FourPhonon 1.3, with our own scripts for the force constants", "known_error": "In our test of r²SCAN near 300 K on 44 crystals that are bonded in three dimensions, it lay typically 13% above single crystals' measured values and 50% above polycrystals', and one in ten was off by a factor of 2."}, "notes": ["The crystal is taken as perfectly ordered, and any mixing of its elements on one kind of site, as in a solid solution, would usually lower the conductivity, and greatly if their masses differ widely.", "The conductivity is a mean over directions, for the perfect lattice as it is at 0 K, whether or not that survives to this temperature.", "The force constants were fitted to the forces in 100 randomly displaced supercells, with Born charges found by perturbation theory with r²SCAN.", "The strongest bonds set the cubic forces' share, which says little of a loosely held atom.", "The carriers' medians are weighted by the heat that each mode carries, and that of the free path needn't be the product of the other two. These medians follow whichever modes still carry the heat, so more scattering can raise them.", "Branches are counted from the lowest at each wavevector.", "The phonons' mesh has 490 wavevectors, and a listed mode's share of the heat is that of all its equivalent wavevectors together. The modes nearest Γ also stand for the longer waves that the mesh misses, so their shares, and those of the lowest frequencies, depend on the mesh.", "Tunnelling between branches is in the conductivity, and is left out of the shares of the heat and of the medians.", "The grains' walls are taken to scatter every phonon.", "Wavevectors q are in the reciprocal axes of the conventional cell.", "The remaining notes are on the crystal's structure and ground state.", "In our tests on oxides and fluorides of Cu or Ag that is beyond divalent, the gap in r²SCAN was typically 45 to 65% narrower than HSE06's, which may itself be too wide."], "structure": {"origin_choice": 2, "cell": {"a": 5.954, "c": 9.464}, "sites": [["Sr", "4a", 0, 0.25, 0.125], ["Cu", "8d", 0, 0, 0.5], ["O", "16f", 0.1426, 0.0103, 0.3283]], "relaxed_in": "r²SCAN", "starting_structure": "a calculated one, made by putting other elements into a structure from the Materials Project or the Crystallography Open Database and relaxing it with the learned potential PET-OMat"}, "values": {"conductivity_W_per_m_K": 14, "conductivity_by_axis_W_per_m_K": {"a": 14, "b": 14, "c": 15}, "isotopically_pure_conductivity_W_per_m_K": 15, "conductivity_in_100_nm_grains_W_per_m_K": 8.2, "frequency_below_which_heat_is_carried_in_100_nm_grains_cm-1": {"50%": 87, "90%": 183}, "percent_of_heat_by_the_lowest_three_branches_in_100_nm_grains": 67, "lattice_thermal_diffusivity_mm2_per_s": 5.5, "isochoric_heat_capacity_MJ_per_m3_K": 2.65, "heat_carriers": {"median_free_path_nm": 70, "median_speed_km_per_s": 3.0, "median_lifetime_ps": 22, "percent_of_heat_capacity_that_carries_half_the_heat": 1.2}, "frequency_below_which_heat_is_carried_cm-1": {"50%": 66, "90%": 145}, "percent_of_heat_by_frequency_cm-1": {"0 to 20": 3, "20 to 40": 19, "40 to 60": 20, "60 to 80": 22, "80 to 100": 11, "100 to 120": 10, "120 to 140": 5, "140 to 160": 3, "160 to 180": 2, "180 to 200": 1, "over 200": 5}, "percent_of_heat_by_branch": {"1": 33, "2": 22, "3": 24, "4": 5, "5": 3, "6": 2, "7 to 42": 10}, "modes_that_carry_the_most_heat": [{"branch": 3, "at": "q = (1/7, 0, 1/5)", "equivalent_wavevectors": 8, "frequency_cm-1": 66, "speed_km_per_s": 6.4, "lifetime_ps": 27, "percent_of_heat": 4.9}, {"branch": 3, "at": "q = (1/7, 0, 0)", "equivalent_wavevectors": 4, "frequency_cm-1": 44, "speed_km_per_s": 5.5, "lifetime_ps": 42, "percent_of_heat": 3.5}, {"branch": 2, "at": "q = (1/7, 0, 0)", "equivalent_wavevectors": 4, "frequency_cm-1": 24, "speed_km_per_s": 3.0, "lifetime_ps": 120, "percent_of_heat": 3.1}, {"branch": 1, "at": "q = (1/7, 0, 0)", "equivalent_wavevectors": 4, "frequency_cm-1": 19, "speed_km_per_s": 3.6, "lifetime_ps": 83, "percent_of_heat": 3.0}, {"branch": 1, "at": "q = (1/7, 0, 1/5)", "equivalent_wavevectors": 8, "frequency_cm-1": 28, "speed_km_per_s": 3.1, "lifetime_ps": 68, "percent_of_heat": 3.0}, {"branch": 3, "at": "q = (1/7, 1/7, 1/5)", "equivalent_wavevectors": 8, "frequency_cm-1": 77, "speed_km_per_s": 5.9, "lifetime_ps": 19, "percent_of_heat": 2.7}, {"branch": 1, "at": "q = (1/7, 1/7, 1/5)", "equivalent_wavevectors": 8, "frequency_cm-1": 36, "speed_km_per_s": 3.4, "lifetime_ps": 58, "percent_of_heat": 2.7}, {"branch": 1, "at": "q = (1/7, 1/7, 0)", "equivalent_wavevectors": 4, "frequency_cm-1": 31, "speed_km_per_s": 3.9, "lifetime_ps": 66, "percent_of_heat": 2.3}], "heat_capacity_weighted_anharmonic_linewidth_percent_of_frequency": 1.2, "cubic_forces_at_classical_thermal_displacements_percent_of_harmonic": 16, "four_phonon_percent_of_heat_carrying_phonons_scattering": 4, "tunnelling_percent_of_conductivity": 2}, "ground_state": {"method": "r²SCAN", "program": "dft", "energy_above_hull_meV_per_atom": 0, "magnetic_order": "none"}, "notes_on_the_results": {"notes": ["The conductivity would be 4% higher without four-phonon scattering, and unchanged in the relaxation-time approximation.", "Our own correction for the longest sound waves, which phono3py's mesh samples poorly, gives 13% of the conductivity.", "Tunnelling isn't calculated again for the mean values without four-phonon scattering, with one isotope of each element and in grains, but is held at 0.31 W/(m K).", "By the fitted force constants, the lowest optical mode at Γ is 143 cm⁻¹, with 49% of its kinetic energy on Cu, 39% on Sr and 12% on O; and the lowest mode of the waves that double the cell, at q = (1/2, 0, 1/2), is 78 cm⁻¹, moving the atoms mostly perpendicular to c, with 56% of its kinetic energy on Sr, 22% on O and 22% on Cu.", "A separate calculation of its harmonic spectrum, by frozen waves, found no imaginary mode at its own wavevectors."]}, "run_times": {"this_property": ["Drawing of randomly displaced supercells: 2 s on 4 vCPUs (Intel Xeon).", "r²SCAN single point, 92 runs: from 9 s (56 atoms, 2×2×2 k-mesh) to 32 s (70 atoms, 16 k-points) on 16 vCPUs (AMD EPYC), summing to 26 min.", "r²SCAN single point, 12 runs (42 atoms, 12 k-points): 16 to 32 s each on 4 vCPUs (AMD EPYC), summing to 5.8 min.", "r²SCAN DFPT permittivity and Born charges with their ground state (14 atoms, 128 k-points, further k-points of its own for the field's response): 12 s on 16 vCPUs (AMD EPYC).", "phono3py and FourPhonon, phonon Boltzmann transport with three-phonon scattering and randomly sampled four-phonon processes, after a fit of force constants to given forces (14 atoms, 490 three-phonon q-points): 4.1 min on 16 vCPUs (Intel Xeon).", "Together these used 8.3 vCPU-hours."]}}